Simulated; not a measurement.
{"formula": "NaGe3SbTe5", "space_group": "R3m", "property": "band gap", "method": {"name": "HSE06, without phonons or spin–orbit coupling, but for the values that name the coupling", "program": "dft", "known_error": "In our tests on 150 semiconductors to which it gave 1 to 4 eV, HSE06 missed the measured gap by 0.3 eV on average, and was up to about 1 eV too narrow in ionic ones."}, "notes": ["HSE06's band edges were sought on its k-mesh, at points where the ground state's bands lie at or near their edges, and where its own levels pointed to a narrower gap. So a place that symmetry doesn't fix is usually taken from those bands, and is only rough.", "The change that spin–orbit coupling makes to the gap is from HSE06 made self-consistent with it.", "In our tests on 16 gaps under 4 eV, HSE06 with the coupling was 0.2 eV narrower than measured on average, and it can be 1 eV narrower in an ionic crystal.", "Coordinates of k are in the reciprocal axes of the conventional cell."], "values": {"band_gap_eV": 1.11, "gap_type": "indirect", "valence_top_at": "near k = (0, 0.14, 0.46)", "conduction_bottom_at": "near k = (0.05, 0, 1.02)", "least_direct_gap_eV": 1.22, "least_direct_gap_at": "near k = (0.05, 0, 1.02)", "band_gap_with_spin_orbit_eV": 0.78, "least_direct_gap_with_spin_orbit_eV": 0.92}, "structure": {"cell": {"a": 4.247, "c": 54.648}, "sites": [["Na", "3a", 0, 0, 0], ["Ge", "3a", 0, 0, 0.1933], ["Ge", "3a", 0, 0, 0.3989], ["Ge", "3a", 0, 0, 0.796], ["Sb", "3a", 0, 0, 0.596], ["Te", "3a", 0, 0, 0.1024], ["Te", "3a", 0, 0, 0.2965], ["Te", "3a", 0, 0, 0.4994], ["Te", "3a", 0, 0, 0.7054], ["Te", "3a", 0, 0, 0.8962]], "relaxed_in": "r²SCAN+rVV10", "starting_structure": "a calculated one, made by putting other elements into a structure from the Materials Project or the Crystallography Open Database and relaxing it with the learned potential PET-OMat"}, "ground_state": {"method": "r²SCAN+rVV10", "program": "dft", "energy_above_hull_meV_per_atom": 30, "band_gap_eV": 0.87, "band_gap_with_spin_orbit_eV": 0.61, "magnetic_order": "none"}, "notes_on_the_results": {"notes": ["At their nearest, the two edges' k-points lie 0.22 Å⁻¹ apart."]}, "run_times": {"this_property": ["HSE06 single point with band energies, 2 runs (10 atoms): 28 s (16 k-points, bands at 3 k-points) and 75 s (64 k-points, bands at 5 k-points) on 16 vCPUs.", "HSE06+SOC single point with band energies (10 atoms, 16 k-points, bands at 3 k-points): 2.9 min on 16 vCPUs (AMD EPYC).", "Together these used 74 vCPU-minutes."]}}